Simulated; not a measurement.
{"formula": "CdSnSbP", "space_group": "I2_12_12_1", "property": "electronic permittivity and Born charges", "method": {"name": "HSE06 perturbation theory, with the ions held, on the structure from r²SCAN+rVV10", "program": "dft", "known_error": "In our tests of HSE06 on 19 crystals without moments, the electronic permittivity was typically 2% from the measured one, and at worst 35% too low."}, "notes": ["The structure's stability wasn't tested in HSE06."], "caution": "Some of these results are doubtful; see the notes after them.", "values": {"electronic_permittivity": null, "refractive_index": null, "principal_refractive_indices": null, "birefringence": null, "reflectance_below_the_gap": null, "electronic_polarisability_Å3_per_formula_unit": null, "electronic_permittivity_tensor": null, "born_charges_e": null}, "structure": {"cell": {"a": 6.127, "b": 6.264, "c": 12.297}, "sites": [["Cd", "4c", 0, 0.25, 0.1033], ["Sn", "4c", 0, 0.25, 0.6175], ["Sb", "4a", 0.2352, 0, 0.25], ["P", "4b", 0.25, 0.5161, 0]], "relaxed_in": "r²SCAN+rVV10", "starting_structure": "a calculated one from the Open Quantum Materials Database"}, "ground_state": {"method": "r²SCAN+rVV10", "program": "dft", "energy_above_hull_meV_per_atom": 44, "magnetic_order": "none"}, "notes_on_the_results": {"notes": ["The numbers that follow are only as calculated, and are too unsure to count as results. The response to a field didn't converge with the k-points of our usual mesh, and no finer one was run.", "Electronic permittivity ε∞, with the ions held: 11.44 along a, 11.07 along b and 11.59 along c, with a mean of 11.36. Well below the gap and above the vibrations, the mean gives a refractive index of 3.371, and the birefringence is 0.077.", "Born charges in e, as means over directions: Cd +2.18, Sn +2.23 (principal values +1.87, +2.31 and +2.51), Sb −1.68 (principal values −2.30, −1.41 and −1.32), P −2.74 (principal values −3.13, −2.89 and −2.20).", "Where the gap without exact exchange is narrow or closed, as it is here, HSE06's electronic permittivity can be far off.", "Spin–orbit coupling closes the gap in r²SCAN+rVV10, so these values, which leave it out, may be far off.", "The remaining notes are on the crystal's structure and ground state.", "In r²SCAN+rVV10, a gap as narrow as this crystal's is often half the real one, or less."]}, "run_times": {"this_property": ["HSE06 single point (8 atoms, 32 k-points): 58 s on 16 vCPUs (Intel Xeon).", "HSE06 DFPT permittivity and Born charges with their ground state (8 atoms, 32 k-points): 12 min on 16 vCPUs (AMD EPYC).", "Together these used 3.4 vCPU-hours."]}}